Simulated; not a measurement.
{"film": "amorphous In–Ga oxide (In:Ga = 3:1)", "defect": "one added F", "series": "Added F atoms in amorphous In–Ga oxide (In:Ga = 3:1), from site to site", "method": "Plane-wave PAW DFT in our DFT code, at the one k-point (¼, ¼, ¼) and at the film's own fixed lattice. r²SCAN found the structures, with the middle of a smooth cutoff at 330 eV in the searches and then at 540 eV. HSE06, DD-PBE0 and HISS are single points at those structures, at 510 eV. DD-PBE0 has 1/ε∞ = 0.255 of exact exchange, by the film's calculated ε∞, and HISS is a double range-separated hybrid. An even number of electrons was relaxed without spin, and then tested for a lower magnetic state in r²SCAN, but not in the hybrids. \"HSE06, relaxed\" is no single point, but has each structure converged again in HSE06. At each charge DFT relaxed starting structures about the site. Where a first round of those gave a form of the wanted sort, with an even number of electrons, a learned potential proposed more. The lowest form of that sort was taken, which needn't be the lowest in the cell. Where hops were searched, it then settled, step by step, into any lower minimum that it reaches with its charge kept, either over less than 0.2 eV or, if that minimum is no hop away, by a way no higher than its lowest hop. The film wasn't annealed about it. Only the ion F⁻ was searched, between the film's atoms or in the place of an O that it pushes out. The first starts lay within about 3.5 Å of the chosen O, and were followed wherever they relaxed to. A formation energy has the Fermi level at the same method's conduction edge, counts F from ½F₂ at rest, and has Kumagai and Oba's correction for a charge's images. The edges are from a 2×2×2 mesh through Γ. Electrons that spread over more than a quarter of the atoms are the band's, and give no value. Atoms' charges and spins, lengths and harmonic wavenumbers are r²SCAN's, the last with all but the defect's own atoms held. A free energy adds the ideal gases, those atoms' modes and an O₂'s spin states, less the chosen O's three modes for each O of the film that those atoms include or replace, and no other change in the film's vibrations or edges. To see whether the glass itself had relaxed, each of r²SCAN's forms was undone and relaxed, which can miss a gain. A form one hop away wasn't, and may include one. It's the end of a hop that was recorded, and others may end lower. In, Ga and Zn count as bonded to O, F or N within 2.65, 2.35 and 2.5 Å, and to Cl within 0.35 more. Two anions are bonded within 2.1 Å, or 2.3 with Cl. A metal's count of O leaves out an added O₂. Its bond to O is broken or made if it passes that length by 0.15 Å on both sides. Coordinates are in Å from the middle of the defect's anions, or from the O that has most of a lone hole, as are a form's distances to the chosen site and to other forms. The film's change leaves out any atom that is added or taken out, with its bonds.", "film's_making": "The film is modelled by 8 cubic, periodic and stoichiometric cells of 180 atoms, with no surface and no hydrogen of their own. A learned potential cooled each from a melt, at 10 K/ps from 1,900 to 700 K, at no pressure. r²SCAN relaxed the cells to zero pressure, though a cube keeps a shear stress of about 1 GPa, and aged them: it put a vacancy (neutral, and +2) or a proton at each O, or a hydride beside each metal atom, relaxed, undid that and relaxed again, and kept any form that was over 0.04 eV lower with no O–O or metal–metal bond. A wider search can still find lower ones. A sputtered or ALD film isn't made so, and its structure may differ.", "known_errors": "At 30 sites of ten such defects in three compositions, r²SCAN's search was repeated with up to twice the starts and other random shakes. Of their 55 forms, 51 kept their energy within 0.05 eV. The other four differed by 0.3 to 0.5 eV (20 to 35% of r²SCAN's mean gap), two each way, so a search can miss a lower form. In cells four times as large, relaxed again in r²SCAN at the lower cutoff and with no new search, 55 formation energies moved by 0.13 eV, and 39 levels by 0.12 (root mean squares; both about 9% of that gap). Those of charged added O, of two holes and of two trapped electrons moved by up to 0.5. At the same structures, 16 r²SCAN levels differed in VASP by 0.04 eV, and 47 formation energies by 0.08 (root mean squares; 3 and 6% of that gap).", "lab_check": "No energy or level of this defect in an amorphous film was compared with a measurement, so those and their trends with composition are unchecked. In crystals, the enthalpies of making ZnF₂ and GaF₃ from their metals' oxides and F₂, with O₂ given off, were compared with measured ones, at 298 K and with r²SCAN's harmonic modes. HSE06's were 2.5% off (0.05 eV for each F; a root mean square), within our bar of 0.2 eV, r²SCAN's and DD-PBE0's 3%, and HISS's 6%. HSE06's gap of amorphous InGaZnO₄ is 21% under measured ones, and DD-PBE0's and HISS's are 8 to 9% over.", "cell": {"atoms": "In54 Ga18 O108", "side_Å": 13.35, "film's_density_g/cm³": 6.51}, "site": "cell 3, site 142, an O that was chosen at random, apart from its cell's others", "cell's_gap_eV": {"r²SCAN": 1.28, "HSE06": 2.26, "DD-PBE0": 3.0, "HISS": 3.2, "HSE06, relaxed": 2.31}, "calculated_static_permittivity_in_the_correction": 15.0, "charges": [{"charge": "−1", "starting_structures": "45", "it_is": "a fluoride ion", "its_anions": [{"atom": "F", "its_metals_(and_how_many_O_each_has)": "Ga at 2.05 Å (5 O), Ga at 2.07 Å (4 O), In at 2.19 Å (6 O)", "Bader_charge_e": -0.8}], "from_the_chosen_site_Å": 4.76, "film's_change": {"furthest_move": "O by 0.40 Å", "bonds_made": "2 In–O"}, "atoms_within_3.5_Å_xyz": "F 0.00 0.00 0.00; Ga -1.62 0.70 1.05; Ga -0.41 0.71 -1.90; In 1.48 -1.60 -0.24; O 0.27 -1.08 -2.21; O -1.99 1.12 -0.98; O -0.26 2.12 1.39; O 2.12 -0.37 1.46; O -0.11 -2.56 1.10; O -0.75 -0.11 2.69; O -2.54 -1.00 0.76; O 0.82 2.20 -1.69; In 1.06 1.01 2.77; O 2.87 -0.30 -1.36; In -1.69 -2.82 -0.21", "its_own_atoms'_wavenumbers_cm⁻¹": [418, 358, 203], "formation_energy_eV": {"r²SCAN": -2.58, "HSE06": -2.39, "DD-PBE0": -2.73, "HISS": -2.96, "HSE06, relaxed": -2.42}, "of_which_the_images'_correction_in_r²SCAN_eV": 0.08, "to_add_for_a_free_energy_eV": {"against": "1 bar of F₂", "100 °C": 0.34, "250 °C": 0.47}}], "note_on_the_runs": "A run of rough relaxations has up to four, with the time of all and the steps of the longest.", "run_times": ["rough r²SCAN relaxations of a search, in our DFT code, 13 runs (180 to 181 atoms): 116 to 966 s each on 4 vCPUs (AMD EPYC, Intel Xeon).", "relaxations with a learned potential, and not DFT (181 atoms): 7 s on one shared H100.", "r²SCAN relaxation and single point, in our DFT code, 2 runs (180 to 181 atoms): 325 to 363 s each on 8 vCPUs (AMD EPYC, AMD EPYC 9755).", "single points in HSE06, DD-PBE0, HISS, with the search for lower states, in our DFT code (181 atoms): 44 s on one H100.", "HSE06 relaxation and single point, in our DFT code (181 atoms): 24 s on one H100.", "r²SCAN force constants by finite differences, in our DFT code, 2 runs (180 to 181 atoms): 200 to 409 s each on 8 vCPUs (AMD EPYC, AMD EPYC 9755).", "the molecule F₂ in each method, with its modes, in our DFT code (2 atoms): 210 s on 8 vCPUs (AMD EPYC 9755).", "rough r²SCAN relaxations of a search, in our DFT code (180 atoms): 38 s on 8 vCPUs (AMD EPYC).", "single points in HSE06, DD-PBE0, HISS, with the search for lower states, in our DFT code (180 atoms): 824 s on 16 vCPUs (AMD EPYC).", "HSE06 relaxation and single point, in our DFT code (180 atoms): 433 s on 16 vCPUs (AMD EPYC).", "single points in r²SCAN, HSE06, DD-PBE0, HISS, with the search for lower states, in our DFT code (180 atoms): 4,662 s on 32 vCPUs (Intel Xeon).", "single points in HSE06, with the search for lower states, in our DFT code (180 atoms): 46 s on one H100."]}